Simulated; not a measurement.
{"formula": "MgSnP", "space_group": "C2/m", "property": "electric field gradients and quadrupole couplings", "method": {"name": "r²SCAN+rVV10", "program": "dft", "known_error": "These runs use's own PAW data, which differ from the ground state's."}, "notes": ["The gradients are for atoms at rest. Vzz is the tensor's principal value of largest size. A coupling is the size of eQVzz/h, for the isotope's tabulated quadrupole moment Q (Stone, IAEA, INDC(NDS)-0833, 2021).", "Spin–orbit coupling is left out, which can move the gradients at and beside Sn. In our tests it moved some heavy elements' by next to nothing, and Bi's in Bi₂Se₃ by over half."], "caution": "Some of these results are doubtful; see the notes after them.", "structure": {"cell": {"a": 7.697, "b": 4.456, "c": 9.462, "beta": 105.35}, "sites": [["Mg", "4i", 0.1385, 0, 0.375], ["Sn", "4i", 0.3143, 0, 0.9431], ["P", "4i", 0.2083, 0, 0.6686]], "relaxed_in": "r²SCAN+rVV10", "starting_structure": "a calculated one from the Alexandria database"}, "values": {"sites": {"Mg": {"Vzz_1e21_V_per_m2": 2.33, "asymmetry": 0.01, "Vzz_axis": "towards a neighbouring P", "isotope": "25Mg", "quadrupole_coupling_size_MHz": 11.2, "highest_NQR_line_MHz": 3.36}, "Sn": {"Vzz_1e21_V_per_m2": 7.88, "asymmetry": 0.14}, "P": {"Vzz_1e21_V_per_m2": 7.68, "asymmetry": 0.01}}}, "ground_state": {"method": "r²SCAN+rVV10", "program": "dft", "energy_above_hull_meV_per_atom": 96, "magnetic_order": "none"}, "notes_on_the_results": {"notes": ["At Sn and P, a coarser mesh of k-points may change the gradient by up to a quarter, or by 0.04 × 10²¹ V/m² where it is small.", "The remaining notes are on the crystal's structure and ground state.", "The ground state's bands, in r²SCAN+rVV10, touch or overlap only slightly, and that functional can close a real gap."]}, "run_times": {"this_property": ["r²SCAN+rVV10 single point with electric field gradients (6 atoms, 2,592 k-points): 99 s on 4 vCPUs (Intel Xeon).", "r²SCAN+rVV10 single point with electric field gradients on a coarser k-mesh as a check (6 atoms, 1,176 k-points): 26 s on 4 vCPUs (Intel Xeon).", "Together these used 8.3 vCPU-minutes."]}}